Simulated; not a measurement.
{"formula": "Rb2Tl2ZnF6", "space_group": "C2/m", "property": "effective masses", "method": {"name": "r²SCAN without spin–orbit coupling or phonons, as the bare bands' conductivity masses, averaged over each edge's carriers at 300 K", "program": "The DFT code and BoltzTraP2 26.3.1"}, "notes": ["A carrier's mass is the harmonic mean over directions.", "The distance to the next band is the least at one k-point, among the states within 0.1 eV of the edge.", "Spin–orbit coupling on its heavy atoms can change the masses markedly.", "Coordinates of k are in the reciprocal axes of the conventional cell.", "The remaining notes are on the crystal's structure and ground state.", "Without spin–orbit coupling, the gap in r²SCAN of a halide of Tl or Pb is typically about 10% too narrow.", "With spin–orbit coupling a gap in r²SCAN is usually too narrow, so it needn't be nearer the real one than the gap without."], "caution": "Some of these results are doubtful; see the notes after them.", "values": {"electron_mass_mₑ": 0.88, "electron_masses_by_direction_mₑ": {"at 2° from the normal to the bc plane": 0.68, "along b": 0.76, "at 2° from c": 1.6}, "electron_density_of_states_mass_mₑ": 1.4, "effective_density_of_conduction_states_at_300_K_per_cm3": 4.3e+19, "conduction_bottom_at": "near k = (0.25, 1, 0)", "distance_to_the_next_conduction_band_eV": 0.74, "hole_mass_mₑ": 3.0, "hole_masses_by_direction_mₑ": {"along b": 2.0, "at 17° from [101]": 2.3, "at 12° from [10−1]": 19}, "hole_density_of_states_mass_mₑ": 6.8, "effective_density_of_valence_states_at_300_K_per_cm3": 4.5e+20, "valence_top_at": "zone-boundary point k = (0, 1, 0.5)", "distance_to_the_next_valence_band_eV": 0.09}, "structure": {"cell": {"a": 6.796, "b": 11.216, "c": 6.248, "beta": 104.93}, "sites": [["Rb", "4g", 0, 0.3444, 0], ["Tl", "4h", 0, 0.1654, 0.5], ["Zn", "2a", 0, 0, 0], ["F", "4i", 0.1758, 0, 0.756], ["F", "8j", 0.1752, 0.129, 0.1769]], "relaxed_in": "r²SCAN", "starting_structure": "a calculated one from the Alexandria database"}, "ground_state": {"method": "r²SCAN", "program": "dft", "energy_above_hull_meV_per_atom": 83, "magnetic_order": "none"}, "notes_on_the_results": {"notes": ["HSE06 puts the valence top at Γ, so the holes' masses may differ from these."], "on_the_method": {"known_error": "We have no test on bands as narrow as its holes', whose masses depend strongly on the functional, and whose real carriers often hop as small polarons."}}, "run_times": {"this_property": ["r²SCAN single point with band energies, 2 runs (11 atoms, 40 k-points): 14 s (bands at 1 k-point) and 27 s (bands at 75 k-points) on 4 vCPUs (Intel Xeon).", "r²SCAN single point with band energies, 4 runs (11 atoms, 40 k-points): from 11 s (bands at 285 k-points) to 31 s (bands at 320 k-points) on 16 vCPUs (Intel Xeon), summing to 70 s.", "BoltzTraP2, band interpolation and Boltzmann transport (11 atoms, 3 bands, 570 irreducible k-points): 4 s on 4 vCPUs (AMD EPYC).", "Together these used 22 vCPU-minutes."]}}